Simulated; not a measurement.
{"formula": "MgCd3Se4", "space_group": "P-43m", "property": "point defect", "of": {"defect": "Cd on Mg's site"}, "method": {"name": "DD-RSH-CAM supercell at one k-point, with the atoms held where r²SCAN+rVV10 left them after a search in PBEsol, and corrected for its size", "program": "VASP 6.6.1, with our DFT code for the band gap and the permittivities, and pydefect 0.10.1 for the correction", "known_error": "This sort of defect wasn't checked systematically, but donors' levels deeper than 0.1 eV were 0.4 eV from measured ones on average, and anion vacancies' 0.2 eV."}, "notes": ["Charges from +2 to −2 were calculated, in a supercell of 48 atoms whose images lie 10.5 Å apart. There, at one mean-value k-point, away from Γ, VASP relaxed 14 defect structures with PBEsol, and then, with r²SCAN+rVV10, the best at each charge that the defect held. A relaxation stops, often at its first step in the second functional, once it is predicted to gain under 4 meV more in the first or 8 meV in the second, and that gain is counted. One that runs out of steps may have up to 50 meV left. The size correction (after Kumagai and Oba) uses a static permittivity of 8.8.", "An electron that might trap itself beside it wasn't sought. This Cd has no valence electron left to give once the defect's charge is 0, so at +2 the further holes are on the host's atoms, some of which may have formed a new bond. Only the nearest neighbours are listed, so longer bonds may be left out.", "The remaining notes are on the crystal's structure and ground state.", "The gap in r²SCAN+rVV10 is typically 20 to 30% too narrow, by our tests."], "caution": "Some of these results are doubtful; see the notes after them.", "structure": {"cell": {"a": 6.057}, "sites": [["Mg", "1a", 0, 0, 0], ["Cd", "3c", 0, 0.5, 0.5], ["Se", "4e", 0.2446, 0.2446, 0.2446]], "relaxed_in": "r²SCAN+rVV10", "starting_structure": "a calculated one from the Open Quantum Materials Database"}, "values": {"host_band_gap_eV": 2.64, "stable_charges": [2, 0], "transition_levels": [{"charges": "+2/0", "above_valence_band_eV": 0.01, "below_conduction_band_eV": 2.62}]}, "ground_state": {"method": "r²SCAN+rVV10", "program": "our DFT code", "energy_above_hull_meV_per_atom": 8, "magnetic_order": "none"}, "notes_on_the_results": {"notes": ["VASP then ran DD-RSH-CAM on two of the defect's structures and on the perfect cell, with the atoms held. Those are the states that were stable in r²SCAN or might become so, and the hybrid hasn't tested any other charge. The valence-band top is the perfect cell's highest level, moved by r²SCAN's step from its k-point to the true top, and the gap of 2.6 eV is DD-RSH-CAM's by our DFT code. DD-RSH-CAM's share of exact exchange falls from 100% at short range to 17% at long range, which is the inverse of the crystal's electronic permittivity, and is half way between at 0.4 Å.", "As the Fermi level rises through the gap, the defect's charge goes from +2 to 0. (+2/0) lies 0.01 eV above the valence-band top and 2.62 eV below the conduction-band bottom. It takes more than one electron at once (negative U), and there the charge +1 lies at most 0.01 eV higher (as 0 with a free hole). No negative state was found to be stable in the gap.", "Counting from the valence-band top, the study from r²SCAN+rVV10's energies, in HSE06's gap of 2.0 eV, has no level in the gap.", "At a charge of 0, it has 4 Se at 2.65 Å, where Mg had 4 Se at 2.57 Å. At a charge of +2, it has 4 Se at 2.54 to 2.78 Å, where Mg had 4 Se at 2.57 Å, and lies 0.7 Å off the site, and 2 Se atoms have moved 0.9 Å off their sites.", "That near the valence-band top, and at so high a charge, (+2/0) may not lie in the gap at all, given the error of the correction for the cell's size."]}, "run_times": {"this_property": ["Our DFT code, r²SCAN DFPT permittivity and Born charges with their ground state (8 atoms, 5×5×5 k-mesh, further k-points of its own for the field's response): 21 s on 16 vCPUs (AMD EPYC).", "Our DFT code, RPA@r²SCAN dielectric matrix at one q-point with its ground state (8 atoms, 4 k-points, 927 empty bands, 150 eV screening cutoff): 15 s on 16 vCPUs (AMD EPYC).", "Our DFT code, DD-RSH-CAM single point (8 atoms, 54 k-points): 28 s on 16 vCPUs (AMD EPYC).", "Our DFT code, r²SCAN single point, 2 runs (8 atoms): 5 s (54 k-points) and 8 s (256 k-points) on 4 vCPUs.", "Our DFT code, r²SCAN single point with band energies, 3 runs (8 atoms): from 3 s (54 k-points, bands at 2 k-points) to 10 s (5×5×5 k-mesh, bands at 4 k-points) on 4 vCPUs, summing to 23 s.", "Our DFT code, HSE06 single point (8 atoms, 54 k-points): 14 s on 16 vCPUs (AMD EPYC).", "Our DFT code, r²SCAN DFPT Γ-point phonons, permittivity and Born charges with their ground state (8 atoms, 5×5×5 k-mesh, further k-points of its own for the field's response): 40 s on 16 vCPUs (AMD EPYC).", "pydefect, finite-size charge corrections, 17 runs: 2 to 3 s each on 4 vCPUs (AMD EPYC), summing to 45 s.", "Its runs, timed or not, include those on the perfect crystal, and the semilocal search for the defect's structures."]}}